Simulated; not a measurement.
{"formula": "KB6", "space_group": "Pm-3m", "property": "relaxed structure and ground state", "method": {"name": "rev-vdW-DF2", "program": "VASP 6.6.1", "in_general": "The crystal is relaxed with density functional theory in VASP, a plane-wave PAW code, using rev-vdW-DF2, a nonlocal van der Waals functional, with spin. DFT starts from a learned potential's guess (PET-MAD or PET-OMat) where that lies near the starting structure, and from the starting structure too where the guess goes far. A few collinear magnetic orders are tried wherever a moment survives, and the relaxation keeps the starting symmetry unless such an order lowers it. All this is at 0 K, for perfectly ordered crystals, without zero-point energy, spin–orbit coupling or a Hubbard U. VASP gives the energies, forces and stresses, and our own optimiser moves the atoms and the cell, with the stress corrected for the finite cutoff."}, "structure": {"cell": {"a": 4.207}, "sites": [["K", "1a", 0, 0, 0], ["B", "6f", 0.1984, 0.5, 0.5]], "relaxed_in": "rev-vdW-DF2", "starting_structure": "a calculated one from the Materials Project", "before_relaxation": {"space_group": "Pm-3m", "cell": {"a": 4.212}, "sites": [["K", "1a", 0, 0, 0], ["B", "6f", 0.1989, 0.5, 0.5]]}}, "values": {"volume_Å3_per_atom": 10.64, "density_g_per_cm3": 2.32, "formation_energy_eV_per_atom": -0.048, "band_gap_eV": 0.0, "magnetic_order": "none"}, "notes_on_the_results": {"notes": ["Relaxed KB₆: space group Pm-3m, 7 atoms in the primitive cell, 10.64 Å³ per atom, 2.32 g/cm³", "Neighbours: K has 24 B at 3.09 Å. B has 5 B (1 at 1.67 and 4 at 1.79 Å) and 4 K at 3.09 Å.", "Formation energy: −0.048 eV per atom, from bcc K (space group Im-3m) and α-rhombohedral B (space group R-3m).", "Magnetism: no moments survive from a start with parallel spins.", "Band gap (rev-vdW-DF2): none, so it is a metal. The density of states at the Fermi level, averaged over about 0.1 eV, is 0.17 per eV per atom."]}, "run_times": {"this_calculation": ["VASP, rev-vdW-DF2 single point, 2 runs (7 atoms): 14 s (54 k-points, spin-polarised, light settings) and 27 s (686 k-points) on 16 vCPUs (AMD EPYC).", "The learned potential PET-OMat, finite-difference Hessian to precondition DFT's relaxation (7 atoms): 11 s on 4 vCPUs (Intel Xeon).", "VASP, rev-vdW-DF2 relaxation (7 atoms, 256 k-points, 3 steps): 38 s on 16 vCPUs (AMD EPYC).", "VASP, rev-vdW-DF2 single point with band energies (7 atoms, 686 k-points, bands at 78 k-points): 29 s on 16 vCPUs (Intel Xeon).", "Together these used 30 vCPU-minutes."]}}